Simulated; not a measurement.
{"fragment": "Ti(CH3CH(CH3)O)2N", "formula": "TiC6H14NO2", "face": "TiN(100)", "about": "Part of a network of reactions for the thermal atomic layer deposition of TiN on itself. The slab was cut from the crystal at rev-vdW-DF2's lattice (a = 4.230 Å), and is 6.4 Å thick, with its lowest 50% of atoms held and N and Ti outermost. In rev-vdW-DF2 it had the lowest surface energy of 6 endings with the film's own formula, of 6 low-index faces that aren't polar, each in its smallest cell. In rev-vdW-DF2's tests of this slab with Cl, CO and an adatom, a finer k-mesh than the energies' moved an energy of adsorption by up to 0.03 eV (1.4%), a wider cell (where the site was the same) by 0.010 eV (0.5%), and more held layers by 0.12 eV (6.2%), where the percentages are of those energies' mean size. Its low work function can bring the program's warning of density in the vacuum, but 7.5 Å more vacuum moved the energies of NH₃, NH₂ and Br by under 0.001 eV (0.1% of their binding). Vibrations are taken on a rigid slab, so by the reduced mass the stretch of a bond to one of its N, other than H's, can be a quarter or more too low.", "method": "Plane-wave PAW DFT. rev-vdW-DF2 made the structures and vibrations, from starts that learned potentials proposed, and r²SCAN+rVV10, optB88-vdW and RPBE are single points on those structures. optB88-vdW is close kin to rev-vdW-DF2, so their agreement shows little, and RPBE has no dispersion, so it binds large fragments too weakly. A star marks what is adsorbed. Each fragment is alone in its cell on a clean face, where a film that grows is crowded and rough. Energies are electronic, with no zero-point energy unless they say so. The slab is Ti60N60, with its lowest 60 atoms held, in a cell of 1.34 nm² by 25 Å, with a dipole correction. Its k-mesh is 2×2 shifted for structures and 2×2 shifted for energies, which are extrapolated from a Gaussian smearing of 0.2 eV. Each energy had a search for lower electronic states. rev-vdW-DF2's also tested for a magnet, and the other methods have spin only where it found one. Free molecules and solids were relaxed in rev-vdW-DF2 too, in cells and meshes of their own, and each method has one cutoff for them and the slab. Atoms count as bonded within 1.22 times the sum of their covalent radii plus 0.1 Å, and hollows of different stacking aren't told apart. Wavenumbers are with the slab held still, so by the reduced mass the stretch of a bond to one of its atoms is too low, by up to about half where that atom is much the lighter.", "search": "The learned potential PET-MAD relaxed 112 starts, which were made by docking it at random sites. It then tried 96 changes to the lowest. Another learned potential relaxed 144 more starts. DFT relaxed 4 of the proposed structures.", "known_errors": ["Against 9 binding energies of H, O and small molecules on Ru, Rh and Ir, derived from measurements, the mean absolute error was 0.33 eV (29% of the mean size) in rev-vdW-DF2, 0.49 (43%) in r²SCAN+rVV10, 0.33 (29%) in optB88-vdW and 0.29 (25%) in RPBE. In rev-vdW-DF2, all of them were too strong. RPBE's error is mostly that of NH₃ and two alkanes, which it binds too weakly or not at all. In rev-vdW-DF2, 7 differences between them of over 0.2 eV (0.61 on average) were 25% off, and 100% had the right sign. So rev-vdW-DF2 missed our pass mark (0.2 eV and 25%, with differences under 50% off and 85% right in sign). Trends between faces are barely tested. No measured case had a halogen, a precursor or a large ligand, or was on Mo or a compound.", "In all 26 whole reactions that were checked against tabulated enthalpies (of metal halides, carbonyls and RuO₄), all four methods put the way from the gaseous precursor to the film too far uphill, by a mean 1.6 to 1.9 eV a molecule (47% to 57% of the mean size). Their spread doesn't show this error, and how it's shared among the steps is unknown.", "A random 75 early fragments were searched again, about three times as hard and from another seed. In rev-vdW-DF2 that found a state over 0.1 eV lower (3% of a mean formation energy) in 6 of them, by at most 0.8 eV. The larger ones among them had had about 50 to 65 starts on PET-MAD, where later ones have 112."], "formation_energy_eV": {"reaction": "Ti(solid) + 6 CH4(g) + 2 H2O(g) + NH3(g) → Ti(CH3CH(CH3)O)2N* + 8.5 H2(g)", "rev-vdW-DF2": 0.09, "r²SCAN+rVV10": 0.12, "optB88-vdW": -0.48, "RPBE": 3.1, "range": "3.58 eV, 378% of their mean size (0.60 eV without RPBE)", "signs": "differ"}, "in_rev-vdW-DF2": {"bonded": "Ti to 1 N and 4 Ti; O to 1 Ti (×2); N to 1 Ti", "bonds_to_the_slab_Å": {"Ti1–N(s)": [1.95], "Ti1–Ti(s)": [2.72, 2.97, 2.97, 3.28], "O12–Ti(s)": [2.17], "O23–Ti(s)": [2.16], "N24–Ti(s)": [1.88]}, "own_bonds_Å": {"C2–C6": 1.52, "C6–C8": 1.52, "Ti1–O12": 1.99, "C6–O12": 1.43, "C13–C17": 1.52, "C17–C19": 1.52, "Ti1–O23": 1.99, "C17–O23": 1.43, "Ti1–N24": 1.74}, "bader_charge_e": -0.77, "bader_charges_e": {"Ti1": 1.8, "C2": 0.02, "C6": 0.53, "C8": 0.0, "O12": -1.18, "C13": 0.0, "C17": 0.53, "C19": 0.02, "O23": -1.19, "N24": -1.19}, "work_function_eV": {"clean": 3.18, "with_it": 3.04}, "d_band_centre_of_the_bonded_atoms_when_clean_eV": 0.79, "largest_move_of_a_slab_atom_Å": 0.32, "wavenumbers_cm-1": "32 42 47 60 81 88 143 161 166 169 174 219 230 234 256 268 281 283 342 350 393 407 497 499 520 538 578 806 819 822 888 890 909 911 937 945 1094 1100 1113 1114 1144 1147 1293 1294 1299 1301 1330 1333 1348 1351 1417 1419 1431 1434 1436 1439 1456 1461 2828 2830 2918 2919 2924 2925 2986 2988 2988 2990 3003 3004 3009 3010", "poses_and_their_eV_above_it_on_the_structures_mesh": [["Ti to 1 N and 4 Ti; O to 1 Ti (×2); N to 1 Ti", 0.0], ["Ti to 1 N and 4 Ti; O to 1 Ti (×2); N to 1 Ti", 0.03]], "structure_Å": "Ti1 0.00 0.00 2.00; C2 -1.04 -3.94 3.34; H3 -1.68 -4.43 4.09; H4 0.00 -3.98 3.70; H5 -1.11 -4.52 2.41; C6 -1.46 -2.50 3.11; H7 -2.50 -2.48 2.71; C8 -1.43 -1.69 4.40; H9 -2.11 -2.12 5.16; H10 -1.76 -0.65 4.21; H11 -0.41 -1.68 4.82; O12 -0.60 -1.89 2.14; C13 0.85 2.03 4.41; H14 1.32 1.11 4.82; H15 -0.22 1.84 4.23; H16 0.93 2.81 5.18; C17 1.54 2.45 3.12; H18 1.04 3.36 2.74; C19 3.02 2.74 3.34; H20 3.16 3.52 4.10; H21 3.49 3.09 2.41; H22 3.54 1.83 3.67; O23 1.39 1.42 2.14; N24 -1.49 0.90 2.00; Ti(s) -1.71 1.03 0.14; Ti(s) -0.87 -2.02 0.00; Ti(s) 2.12 -1.27 -0.16; Ti(s) 1.37 1.72 0.00; N(s) 0.23 -0.13 0.07"}, "run_times": ["a search for a fragment's poses with the learned potential PET-MAD (144 atoms): 1,166 s on 16 vCPUs (AMD EPYC).", "relaxations with a learned potential, and not DFT (144 atoms): 33 s on one shared H100.", "rev-vdW-DF2 relaxation of a slab, 5 runs (120 to 144 atoms): 53 to 605 s each on 16 vCPUs (AMD EPYC, Intel Xeon).", "rev-vdW-DF2 single point on a slab, with a search for lower electronic states, 3 runs (120 to 144 atoms): 85 to 949 s each on 16 vCPUs (AMD EPYC, Intel Xeon).", "r²SCAN+rVV10 single point on a slab, with a search for lower electronic states, 2 runs (120 to 144 atoms): 297 to 565 s each on 16 vCPUs (Intel Xeon).", "optB88-vdW single point on a slab, with a search for lower electronic states, 2 runs (120 to 144 atoms): 63 to 89 s each on 16 vCPUs (AMD EPYC).", "RPBE single point on a slab, with a search for lower electronic states, 2 runs (120 to 144 atoms): 45 to 119 s each on 16 vCPUs (Intel Xeon).", "rev-vdW-DF2 force constants of an adsorbate by finite differences in the DFT code, 4 runs (144 atoms): 926 to 2,317 s each on 16 vCPUs (AMD EPYC, Intel Xeon)."]}